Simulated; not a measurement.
{"formula": "EuMnO3", "space_group": "Pnma", "property": "the elastic constants, and the bulk, shear and Young's moduli", "method": {"name": "small strains, starting from the crystal as relaxed in r²SCAN+rVV10", "program": "our DFT code", "run_in": "r²SCAN+rVV10", "as_run": ["Our DFT code strained the relaxed crystal, in r²SCAN+rVV10."], "in_general": "The cell is strained slightly along each independent direction, its atoms are relaxed, and the elastic constants are read from the stresses, in the ground state's own method and magnetic order. The moduli are Hill's means for a dense polycrystal at 0 K. They say how a perfect crystal gives at first, and nothing of when it yields or breaks. Our DFT code, VASP or ABINIT gives the forces and stresses, and our own scripts fit the constants to them. Outside our DFT code they also relax the atoms, and they correct VASP's stress for its cutoff.", "caveats": ["The ground state's runs didn't search the filling of the open d or f shell, so a state of lower energy, perhaps with a gap, may have been missed."]}, "notes": ["Our DFT code strained the relaxed crystal, in r²SCAN+rVV10."], "caution": "Some of these results are doubtful; see the notes after them.", "values": {"bulk_modulus_in_GPa": null, "shear_modulus_in_GPa": null, "Young's_modulus_in_GPa": null}, "structure": {"cell": {"a": 5.397, "b": 7.657, "c": 5.388}, "sites": [["Eu", "4c", 0.0301, 0.25, 0.4955], ["Mn", "4a", 0, 0, 0], ["O", "4c", 0.4909, 0.25, 0.5616], ["O", "8d", 0.2144, 0.532, 0.7148]], "relaxed_in": "r²SCAN+rVV10", "starting_structure": "a measured one from the Crystallography Open Database"}, "notes_on_the_results": {"notes": ["Stiffness: no reliable result. A strained cell lies 1.6 meV per atom higher than it would if its stress were linear in the strain, so the stresses give no reliable elastic constants. That can happen where a strain lets an open shell's orbitals or spins settle into another state, or where the crystal is near an instability.", "A linear fit to the stresses all the same gives, in GPa, C₁₁ = 270, C₁₂ = 124, C₁₃ = 128, C₂₂ = 276, C₂₃ = 160, C₃₃ = 303, C₄₄ = 103, C₅₅ = 53.8, C₆₆ = 107 (atoms relaxed under strains of about 2%, x along a and y in the plane of a and b). Hill's mean of those gives a bulk modulus of 185 GPa and a shear modulus of 79.0 GPa. These numbers may be far off, and don't count as results."]}, "run_times": {"this_calculation": ["Our DFT code, r²SCAN+rVV10 relaxation in a fixed cell for the elastic constants, 7 runs (20 atoms, 1,152 k-points, spin-polarised): from 10 min (4 steps) to 32 min (5 steps) on 16 vCPUs, summing to 2.2 h.", "Our DFT code, r²SCAN+rVV10 single point for the elastic constants (20 atoms, 1,152 k-points, spin-polarised): 6.4 min on 16 vCPUs (Intel Xeon).", "Together these used 37 vCPU-hours."]}}